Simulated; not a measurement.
{"formula": "C4H16I4N2O2Sn", "space_group": "P2_1/c", "property": "refractive index and optical absorption", "method": {"name": "r²SCAN+rVV10 by independent particles, moved to HSE06's gap, without excitons, local fields, phonons or spin–orbit coupling", "program": "dft", "known_error": "In our tests on 54 crystals with direct gaps over 1.2 eV, it missed the refractive index measured below the gap by 3% on average, while Abbe numbers were about a quarter too high, and absorption near the edge was often only half the measured."}, "notes": ["Local fields would lower the index and the absorption most for light polarised perpendicular to its layers. In our tests on four layered semiconductors, that index less the one within the layers was 0.2 to 0.6 too high, so a large birefringence may be half the real one, and a small one many times too small or of the wrong sign. If p, d or f levels of I form a band edge, spin–orbit coupling mixes them, which can shrink the spread between polarisations.", "The onsets share the error of HSE06's gap. In our tests on 150 semiconductors to which it gave 1 to 4 eV, HSE06 missed the measured gap by 0.3 eV on average, and was up to about 1 eV too narrow in ionic ones.", "If this is a halide perovskite, its gap with the coupling is far too narrow: in our tests by 0.5 eV with germanium, and in static cubic cells by 1.1 to 2.1 with tin and 1.5 with lead.", "Coordinates of k are in the reciprocal axes of the conventional cell.", "The remaining notes are on the crystal's structure and ground state.", "The gap in r²SCAN+rVV10 is typically 20 to 30% too narrow, by our tests.", "With spin–orbit coupling a gap in r²SCAN+rVV10 is usually too narrow, so it needn't be nearer the real one than the gap without."], "caution": "Some of these results are doubtful; see the notes after them.", "values": {"refractive_index_at_long_wavelengths": 2.21, "electronic_permittivity": 4.88, "refractive_index_at_589_nm": 2.39, "refractive_index_at_589_nm_by_polarisation": {"nearly perpendicular to the bc plane": 2.22, "at 3° from c": 2.48, "along b": 2.5}, "birefringence_at_long_wavelengths": 0.212, "birefringence_at_589_nm": 0.283, "abbe_number": null, "onset_of_direct_absorption_at_1_per_μm_eV": 1.58, "onset_above_band_gap_eV": 0.02, "onset_of_direct_absorption_at_10_per_μm_eV": 2.2, "direct_absorption_at_589_nm_per_μm": 9.4, "efficiency_of_an_ideal_solar_cell_0.5_μm_thick_by_direct_absorption_percent": 30.2}, "structure": {"cell": {"a": 9.998, "b": 8.929, "c": 8.852, "beta": 100.85}, "sites": [["N", "4e", 0.2789, 0.0722, 0.4712], ["H", "4e", 0.206, 0.0017, 0.4119], ["H", "4e", 0.2393, 0.0504, 0.6956], ["H", "4e", 0.2412, 0.1797, 0.4655], ["H", "4e", 0.2618, 0.704, 0.0968], ["H", "4e", 0.362, 0.0746, 0.4177], ["H", "4e", 0.3862, 0.6706, 0.2642], ["H", "4e", 0.4106, 0.0927, 0.6833], ["H", "4e", 0.4611, 0.7243, 0.5417], ["Sn", "2a", 0, 0, 0], ["C", "4e", 0.3219, 0.0253, 0.635], ["C", "4e", 0.3532, 0.6393, 0.1433], ["O", "4e", 0.4569, 0.6681, 0.0561], ["I", "4e", 0.0249, 0.715, 0.7907], ["I", "4e", 0.3169, 0.0436, 0.0695]], "relaxed_in": "r²SCAN+rVV10", "starting_structure": "a measured one from the Crystallography Open Database"}, "ground_state": {"method": "r²SCAN+rVV10", "program": "dft", "energy_above_hull_meV_per_atom": 85, "magnetic_order": "none"}, "notes_on_the_results": {"notes": ["Every transition is moved up by 0.30 eV, which makes the least direct gap 1.56 eV, as in HSE06. That is also its band gap.", "The transition across r²SCAN+rVV10's least direct gap, at the zone-boundary point k = (0.5, 0, 0), is allowed: its Kane energy 2|p|²/m is 5.77 eV, as a mean over polarisations. That is summed over the 2 transitions within about 0.03 eV of the lowest.", "Some polarisation reaches 1 per μm at 1.57 eV, and at 2.99 eV all of them do, a spread of 1.43 eV. The first polarisation lies nearly perpendicular to the ab plane and the last perpendicular to the bc plane, 84° apart.", "Up to 9 eV, the mean ε₂, smoothed by 0.1 eV, has peaks of 3.3 at 2.6 eV, 4.5 at 3.9 eV and 4.6 at 7.6 eV.", "Light of 589 nm lies above the direct gap, so the index there is the real part of a complex one, which we haven't tested and which can change fast with the wavelength. The mean index doesn't rise from 656 nm to 486, where it is 2.46 and 2.36, so it has no Abbe number.", "Sunlight (AM1.5G) offers 26.9 mA/cm² above the band gap of 1.56 eV, of which a film 500 nm thick on a mirror, with no reflection at its front, absorbs 26.1. With only the radiative loss of a perfect absorber with that gap, a film's efficiency would be 30.2%.", "Spin–orbit coupling, which is left out, narrows the least direct gap by 0.27 eV, and may move the onsets by as much. The absorption at 589 nm could then be much stronger.", "The remaining notes are on the crystal's structure and ground state.", "The ground state's band edges weren't searched for again with spin–orbit coupling, so its gap with that may be too wide."]}, "run_times": {"this_property": ["HSE06 single point with band energies (58 atoms, 18 k-points, bands at 2 k-points): 43 s on 32 vCPUs (AMD EPYC).", "r²SCAN+rVV10 single point with independent-particle optics (58 atoms, 24 k-points, 304 bands, k·p interpolation between the k-points): 60 s on 16 vCPUs (AMD EPYC).", "r²SCAN+rVV10 single point with independent-particle optics (58 atoms, 24 k-points, 1 k-point for the optics, 73 empty bands): 40 s on 16 vCPUs (AMD EPYC).", "Together these used 50 vCPU-minutes."]}}